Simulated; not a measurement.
{"formula": "BaAl2GeO6", "space_group": "C2/c", "property": "relaxed structure and formation energy", "method": {"name": "r²SCAN", "program": "dft", "known_error": "On oxides and halides in our tests, it missed measured formation enthalpies by 0.07 eV per atom and volumes by 1% on average. Its competing phases and elements may have used any of our builds. Put on one zero, their energies agreed within 0.13 meV per atom in nine of ten, but about one magnetic run in fifty ended in another state."}, "notes": ["A learned potential took the relaxation's first steps, and DFT finished it. No distortion of lower symmetry was looked for, except any that an order of spins or orbitals brings, so the crystal may be unstable against one.", "The hull is built from a list of measured and predicted phases of these elements, in the same method. Most of those were relaxed by a learned potential and then loosely by DFT, which in a few left the potential's cell as it was.", "A label such as O1 counts that element's sites, in the structure's order.", "The formation energy is relative to bcc Ba, fcc Al, diamond Ge and O₂ molecules.", "Our list of phases has no other structure of this formula, so none was compared.", "The gap in r²SCAN is typically 20 to 30% too narrow, by our tests."], "structure": {"cell": {"a": 8.97, "b": 11.464, "c": 5.766, "beta": 108.39}, "sites": [["Ba", "4e", 0, 0.1568, 0.25], ["Al", "8f", 0.2409, 0.4242, 0.1517], ["Ge", "4e", 0, 0.7031, 0.25], ["O", "8f", 0.0478, 0.3709, 0.026], ["O", "8f", 0.1532, 0.2056, 0.7321], ["O", "8f", 0.2019, 0.0135, 0.0861]], "relaxed_in": "r²SCAN", "before_relaxation": {"source": "a calculated one from the Alexandria database", "space_group": "C2/c", "cell": {"a": 9.538, "b": 11.468, "c": 5.837, "beta": 109.99}, "sites": [["Ba", "4e", 0, 0.154, 0.25], ["Al", "8f", 0.2482, 0.4227, 0.1483], ["Ge", "4e", 0, 0.7037, 0.25], ["O", "8f", 0.0622, 0.3691, 0.031], ["O", "8f", 0.144, 0.2046, 0.7245], ["O", "8f", 0.1995, 0.0144, 0.0889]]}}, "values": {"formation_energy_eV_per_atom": -2.863, "energy_above_hull_meV_per_atom": 54, "cohesive_energy_eV_per_atom": 5.88, "band_gap_eV": 4.75, "gap_is_direct": false, "least_direct_gap_eV": 4.9, "density_g_per_cm3": 4.25, "volume_Å3_per_atom": 14.07, "magnetic_order": "none", "dimensions_of_bonding": 3, "is_polar": false, "nearest_neighbours_Å": {"Ge–O": 1.73, "Al–O": 1.76, "Ba–O": 2.74}, "neighbours": {"Ba": "10 O (8 at 2.74 to 2.94 and 2 at 3.46 Å), 2 Ge at 3.30 Å and 2 Al at 3.46 Å [2 more O at 3.70 Å]", "Al": "4 O (3 at 1.76 and 1 at 1.78 Å) [AlO₄ tetrahedron, angles 101 to 122°]", "Ge": "4 O (2 at 1.73 and 2 at 1.76 Å) [GeO₄ tetrahedron, angles 102 to 121°]", "O1": "1 Ge at 1.73 Å, 1 Al at 1.76 Å (Ge–O–Al 118°) and 1 Ba at 2.87 Å", "O2": "1 Ge at 1.76 Å, 1 Al at 1.78 Å (Ge–O–Al 144°) and 2 Ba at 2.74 and 3.46 Å", "O3": "2 Al at 1.76 Å (146° apart) and 2 Ba at 2.82 and 2.94 Å"}, "shortest_distances_of_other_pairs_Å": {"Al–Ge": 3.0, "Al–Al": 3.37}, "lowest_mixture_of_other_formulas": [{"formula": "Ba3Al10GeO20", "space_group": "C2/m", "share_of_atoms": 0.486, "formation_energy_eV_per_atom": -3.212, "structure_is_by_analogy": true}, {"formula": "BaAl2Ge2O8", "space_group": "P2_1/c", "share_of_atoms": 0.371, "formation_energy_eV_per_atom": -2.691, "structure_is_by_analogy": true}, {"formula": "BaGeO3", "space_group": "C2/c", "share_of_atoms": 0.143, "formation_energy_eV_per_atom": -2.502, "structure_is_from": "OQMD"}], "energy_above_that_mixture_meV_per_atom": 54}, "notes_on_the_results": {"notes": ["Through its 10 O, Ba shares edges with 4 Ba, 6 Al and 2 Ge, and corners with 2 Al and 2 Ge. Through its 4 O, Al shares edges with 3 Ba, and corners with 1 Ba, 2 Al (Al–O–Al 146°) and 2 Ge. Through its 4 O, Ge shares edges with 2 Ba, and corners with 2 Ba and 4 Al.", "The BaAl₂Ge₂O₈ in the mixture lies 8 meV per atom below a measured form, which is in space group C2/c (COD 2106270).", "No moments survive from a start with parallel spins.", "The band gap is indirect, from the zone-boundary point k = (0, 1, 0) to Γ. The least direct gap lies at Γ. Here k is in the reciprocal axes of the conventional cell."]}, "run_times": {"relaxation_and_ground_state": ["The learned potential PET-MAD, first guess at the structure, which DFT may not use (20 atoms): 23 s on 4 vCPUs (AMD EPYC).", "r²SCAN single point (20 atoms, 36 k-points, spin-polarised): 20 s on 4 vCPUs (AMD EPYC).", "r²SCAN single point (20 atoms, 150 k-points): 12 s on 16 vCPUs (AMD EPYC).", "r²SCAN relaxation (20 atoms, 36 k-points, 7 steps): 11 s on 16 vCPUs (AMD EPYC).", "r²SCAN single point with band energies (20 atoms, 36 k-points, bands at 91 k-points): 12 s on 16 vCPUs (AMD EPYC).", "r²SCAN single point with band energies (20 atoms, 36 k-points, bands at 20 k-points): 14 s on 4 vCPUs (AMD EPYC).", "Together these used 13 vCPU-minutes."]}}